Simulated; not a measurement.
{"formula": "TlSrSeI", "space_group": "R3m", "property": "refractive index and optical absorption", "method": {"name": "r²SCAN+rVV10 by independent particles, moved to HSE06's gap, without excitons, local fields, phonons or spin–orbit coupling", "program": "dft", "known_error": "In our tests on 54 crystals with direct gaps over 1.2 eV, it missed the refractive index measured below the gap by 3% on average, while Abbe numbers were about a quarter too high, and absorption near the edge was often only half the measured."}, "notes": ["Local fields would lower the index and the absorption most for light polarised perpendicular to its layers. In our tests on four layered semiconductors, that index less the one within the layers was 0.2 to 0.6 too high, so a large birefringence may be half the real one, and a small one many times too small or of the wrong sign. If p, d or f levels of Tl and I form a band edge, spin–orbit coupling mixes them, which can shrink the spread between polarisations.", "The onsets share the error of HSE06's gap. In our tests on ten halides of Tl or Pb, HSE06 without spin–orbit coupling missed the measured gap by 0.3 eV on average, either way.", "In our tests on five halides of Tl or Pb, HSE06's gap with the coupling was 0.4 to 1.0 eV narrower than the measured one.", "Coordinates of k are in the reciprocal axes of the conventional cell.", "The remaining notes are on the crystal's structure and ground state.", "Without spin–orbit coupling, the gap in r²SCAN+rVV10 of a halide of Tl or Pb is typically about 10% too narrow.", "With spin–orbit coupling a gap in r²SCAN+rVV10 is usually too narrow, so it needn't be nearer the real one than the gap without."], "caution": "Some of these results are doubtful; see the notes after them.", "values": {"refractive_index_at_long_wavelengths": 2.28, "electronic_permittivity": 5.2, "refractive_index_at_589_nm": 2.43, "refractive_index_at_589_nm_by_polarisation": {"across c": 2.41, "along c": 2.46}, "birefringence_at_long_wavelengths": 0.038, "birefringence_at_589_nm": 0.047, "abbe_number": 12, "onset_of_direct_absorption_at_1_per_μm_eV": 3.36, "onset_above_band_gap_eV": 0.24, "onset_of_direct_absorption_at_10_per_μm_eV": 3.77, "direct_absorption_at_589_nm_per_μm": 0, "efficiency_of_an_ideal_solar_cell_0.5_μm_thick_by_direct_absorption_percent": 2.1}, "structure": {"cell": {"a": 4.498, "c": 24.977}, "sites": [["Tl", "3a", 0, 0, 0], ["Sr", "3a", 0, 0, 0.1963], ["Se", "3a", 0, 0, 0.5935], ["I", "3a", 0, 0, 0.7792]], "relaxed_in": "r²SCAN+rVV10", "starting_structure": "a calculated one from the Alexandria database"}, "ground_state": {"method": "r²SCAN+rVV10", "program": "dft", "energy_above_hull_meV_per_atom": 66, "magnetic_order": "none"}, "notes_on_the_results": {"notes": ["Every transition is moved up by 0.26 eV, which makes the least direct gap 3.11 eV, as in HSE06. That is also its band gap.", "The transition across r²SCAN+rVV10's least direct gap, at the zone-boundary point k = (0, 0, 1.5), is allowed: its Kane energy 2|p|²/m is 2.17 eV, as a mean over polarisations (0.00 across c and 6.5 along c).", "Some polarisation reaches 1 per μm at 3.15 eV, and at 3.70 eV all of them do, a spread of 0.55 eV. By axis, it is first reached at 3.70 eV across c and 3.15 eV along c.", "Up to 10 eV, the mean ε₂, smoothed by 0.1 eV, has peaks of 11 at 4.6 eV, 12 at 5.7 eV and 4.5 at 8.1 eV.", "Sunlight (AM1.5G) offers 1.3 mA/cm² above the band gap of 3.11 eV, of which a film 500 nm thick on a mirror, with no reflection at its front, absorbs 0.8. With only the radiative loss of a perfect absorber with that gap, a film's efficiency would be 2.1%.", "Spin–orbit coupling, which is left out, narrows the least direct gap by 0.23 eV, and may move the onsets by as much."]}, "run_times": {"this_property": ["HSE06 single point with band energies (4 atoms, 64 k-points, bands at 3 k-points): 24 s on 16 vCPUs (Intel Xeon).", "r²SCAN+rVV10 single point with independent-particle optics (4 atoms, 196 k-points, 59 bands, k·p interpolation between the k-points): 23 s on 4 vCPUs (Intel Xeon).", "r²SCAN+rVV10 single point with independent-particle optics (4 atoms, 196 k-points, 1 k-point for the optics, 16 empty bands): 16 s on 4 vCPUs (Intel Xeon).", "Together these used 9.0 vCPU-minutes."]}}